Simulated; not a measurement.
{"formula": "Ti2FeCo", "space_group": "P4/mmm", "property": "optical response and colour of a metal", "method": {"name": "r²SCAN", "program": "dft", "known_error": "In our tests on 21 metals, its reflectance near 633 nm missed the measured one by 4 percentage points in the median, but by 19 to 28 in copper, TiN and AuAl₂, and in an earlier test by 38 in VN."}, "notes": ["The spectrum is that of independent particles, without local fields or spin–orbit coupling. The free electrons' damping isn't calculated, but taken as 0.1 eV. The transitions between bands are smeared by 0.1 eV, and their lifetimes, which would smooth peaks and dips, are left out.", "A reflectance is a flat surface's at normal incidence, and the colour is that of its mirror reflection in daylight. They and ε are means over polarisations. The film is free-standing and has that mean ε, and the sunlight is AM1.5G. The sphere is far smaller than the wavelength, and a value for a range is a mean over photon energy. The dip is the lowest clear local minimum from 390 to 750 nm, and its place is only rough.", "These are the figures of the magnetic order that is given, and can change much with that order. The plasma energy and colour can be far off if the moments are false.", "The lowest plasmon is taken as the first energy at which ε₁ rises through zero with an ε₂ under 2, or under 5 if that zero is sharp. The strongest peak of energy loss can lie far higher. Over 8 eV ε₁ often grazes zero, so the plasmon can be many eV wide, and another zero could have counted. Its energy hasn't been tested against measurement.", "The remaining notes are on the crystal's structure and ground state.", "r²SCAN puts the magnetic metals Cr, Fe and Co too low in energy beside many of their compounds, so one that has been made can seem unstable, most of all where that element is among its competing phases.", "r²SCAN can give a metal moments that are too large, or that the real one lacks, and can choose the wrong order."], "values": {"unscreened_plasma_energy_of_free_electrons_eV": 4.84, "least_unscreened_plasma_energy_over_polarisations_eV": 4.76, "polarisation_of_plasmon_and_onset": "none, as they are those of the mean ε", "lowest_plasmon_eV": 15.79, "interband_onset_eV": null, "reflectance_percent": {"450 nm": 51, "550 nm": 51, "633 nm": 54, "650 nm": 54}, "permittivity_at_633_nm": {"ε1": 7.5, "ε2": 25}, "dip_in_reflectance": {"wavelength_nm": 460, "reflectance_percent": 50}, "interband_ε2": {"0.5 eV": 27, "0.75 eV": 14, "1 eV": 15, "1.25 eV": 19, "1.5 eV": 23, "2 eV": 24, "3 eV": 24, "5 eV": 10}, "colour_CIELAB": {"L*": 77, "a*": 2, "b*": 1, "C*": 2}, "sunlight_absorbed_by_an_opaque_piece_percent": 46, "daylight_through_a_10_nm_film_percent": 19, "width_of_hyperbolic_range_eV": 0.0, "absorption_of_a_small_sphere_in_water_um2_per_um3": {"400 to 700 nm": 9.2, "700 to 1350 nm": 4.7}, "mean_interband_ε2_from_800_to_2500_nm": 18}, "structure": {"cell": {"a": 2.981, "c": 5.969}, "sites": [["Ti", "2g", 0, 0, 0.2464], ["Fe", "1c", 0.5, 0.5, 0], ["Co", "1d", 0.5, 0.5, 0.5]], "relaxed_in": "r²SCAN", "starting_structure": "a calculated one from the Alexandria database"}, "ground_state": {"method": "r²SCAN", "program": "dft", "energy_above_hull_meV_per_atom": 1, "magnetic_order": "ferrimagnetic"}, "notes_on_the_results": {"notes": ["The free electrons' plasma energy is 4.84 eV (4.9 across c and 4.8 along c). The mean ε₁ first rises through zero at 0.92 eV, but with an ε₂ of 17 that is too damped to count as a plasmon. The lowest zero that is sharp, or has little loss, is the plasmon at 15.79 eV.", "Up to 8 eV, the mean ε₂ of the transitions between bands has local peaks of 27 at 1.8 eV and 26 at 3.3 eV. It is already over 1 at 0.3 eV, the lowest energy that is looked at, so no onset is given. A clear window, in which it stays under 1 just above the plasmon, is looked for only where the plasmon lies under 5 eV.", "Between 0.5 and 5 eV, a small sphere of it in water absorbs with its most prominent peak at 0.91 eV, where its cross-section for each volume is 5.5 μm² per μm³ and ε is −1.6 + 17i for the polarisation that absorbs most. By 5 eV that cross-section has risen further, to 45. The sphere's plasmon needs ε₁ near −3.5 and a small ε₂."]}, "run_times": {"this_property": ["r²SCAN single point with independent-particle optics (4 atoms, 3,872 k-points, 968-point k-mesh for the optics, 70 bands, k·p interpolation between the k-points, spin-polarised): 2.6 min on 4 vCPUs (Intel Xeon)."]}}